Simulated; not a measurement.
{"formula": "AgZnPS4", "space_group": "I-4", "property": "Seebeck coefficient against doping and temperature", "of": {"carriers": "holes"}, "method": {"name": "Boltzmann equation at a constant relaxation time, on HSE06's bands with spin–orbit coupling, as our own script fitted them to its levels and r²SCAN's", "program": "The DFT code and BoltzTraP2 26.3.1", "known_error": "In our only tests with gaps over 1 eV in r²SCAN, on three oxides and TiCoSb, whose gaps reach 2.2 eV, it fell short of all 14 measured coefficients, typically by a third."}, "notes": ["BoltzTraP2 interpolated the bands from 247 k-points that symmetry leaves distinct, and misses further points near the edges by about 1 meV.", "Each mass is that of one parabolic band with as many holes and the same conductivity or Seebeck coefficient.", "The values without an axis are for grains of all orientations side by side.", "While one sign of carrier conducts, the coefficient depends on how the relaxation time changes with energy, and not on its length. The second set of values has scattering in proportion to the density of states, which in doped crystals missed measurements by more, nearly always falling short, and sometimes had the wrong sign.", "Doping only moves the Fermi level in the static crystal's bands, which is crude at 10²¹ per cm³. Phonon drag and polarons are left out, and whether the crystal can be so doped or so heated isn't calculated.", "The remaining notes are on the crystal's structure and ground state.", "r²SCAN puts Cu's and Ag's filled d levels too high, so such a compound's gap is typically 0.6 to 1.1 eV too narrow, and can close."], "values": {"net_doping_per_cm3": [1e+18, 1e+19, 1e+20, 1e+21], "seebeck_coefficient_microvolt_per_K": {"300 K": [578, 381, 198, 89], "600 K": [708, 510, 318, 156], "900 K": [773, 575, 378, 194]}, "seebeck_coefficient_with_scattering_by_density_of_states_microvolt_per_K": {"300 K": [503, 306, 123, 2], "600 K": [613, 415, 222, 73], "900 K": [691, 493, 298, 132]}, "seebeck_coefficient_by_axis_microvolt_per_K": {"a": {"300 K": [586, 390, 208, 103], "600 K": [724, 526, 333, 166], "900 K": [783, 585, 388, 201]}, "c": {"300 K": [567, 370, 184, 62], "600 K": [683, 486, 292, 134], "900 K": [753, 555, 359, 180]}}, "conductivity_over_relaxation_time_1e18_per_ohm_m_s": {"300 K": [0.027, 0.27, 2.5, 17], "600 K": [0.018, 0.18, 1.8, 14], "900 K": [0.014, 0.14, 1.4, 12]}, "conductivity_over_relaxation_time_by_axis_1e18_per_ohm_m_s": {"a": {"300 K": [0.022, 0.22, 2.1, 16], "600 K": [0.017, 0.17, 1.7, 14], "900 K": [0.014, 0.14, 1.4, 12]}, "c": {"300 K": [0.036, 0.36, 3.3, 17], "600 K": [0.021, 0.21, 2.0, 14], "900 K": [0.014, 0.14, 1.4, 12]}}, "fermi_level_below_the_valence_band_top_eV": {"300 K": [-0.11, -0.05, 0.02, 0.13], "600 K": [-0.29, -0.17, -0.05, 0.09], "900 K": [-0.51, -0.33, -0.15, 0.05]}, "conductivity_mass_in_electron_masses": {"300 K": [1.0, 1.1, 1.1, 1.7], "600 K": [1.5, 1.5, 1.6, 2.0], "900 K": [2.0, 2.0, 2.0, 2.3]}, "seebeck_mass_in_electron_masses": {"300 K": [1.9, 1.9, 2.0, 3.1], "600 K": [2.6, 2.6, 2.7, 3.2], "900 K": [2.9, 2.9, 2.9, 3.0]}, "highest_power_factor_over_relaxation_time_1e10_W_per_m_K2_s": {"300 K": 13, "600 K": 34, "900 K": 46}, "doping_at_that_power_factor_per_cm3": {"300 K": 1e+21, "600 K": 1e+21, "900 K": 1e+21}, "seebeck_coefficient_at_that_power_factor_microvolt_per_K": {"300 K": 89, "600 K": 156, "900 K": 194}, "with_a_coefficient_of_at_least_100_microvolt_per_K": {"highest_power_factor_over_relaxation_time_1e10_W_per_m_K2_s": {"300 K": 12}, "doping_at_that_power_factor_per_cm3": {"300 K": 6e+20}, "seebeck_coefficient_at_that_power_factor_microvolt_per_K": {"300 K": 101}}, "gap_of_these_bands_eV": 3.56}, "structure": {"cell": {"a": 5.797, "c": 9.269}, "sites": [["Ag", "2a", 0, 0, 0], ["Zn", "2b", 0, 0, 0.5], ["P", "2c", 0, 0.5, 0.25], ["S", "8g", 0.2026, 0.2693, 0.3611]], "relaxed_in": "r²SCAN", "starting_structure": "a calculated one from the Open Quantum Materials Database"}, "ground_state": {"method": "r²SCAN", "program": "dft", "energy_above_hull_meV_per_atom": 0, "magnetic_order": "none"}, "notes_on_the_results": {"notes": ["The bands are r²SCAN's, corrected by a fit to HSE06's own levels at 56 k-points. Near the edges the fit misses a point that is left out of it by about 3 meV, on average.", "The bands have a gap of 3.56 eV, against a gap of 2.79 eV in r²SCAN with spin–orbit coupling.", "Within 0.3 eV of their top, the valence bands have maxima at the zone-boundary point k = (0.5, 0.5, 0) (2 valleys). Here k is in the reciprocal axes of the conventional cell. Valleys with a barrier of under 15 meV between them count as one.", "The highest power factor is sought among the dopings of 10¹⁷ to 10²¹ per cm³ that give the coefficient the carriers' own sign, and leave the Fermi level within 0.5 eV of the gap. At 300, 600 and 900 K it is still rising at one of those limits. At 300 K its coefficient is under 100 μV/K in size, so the carriers' own conduction of heat would leave a poor thermoelectric."]}, "run_times": {"this_property": ["r²SCAN+SOC single point with band energies, 4 runs (7 atoms, 4×4×4 k-mesh): from 9 s (bands at 28 k-points) to 21 s (bands at 115 k-points) on 16 vCPUs (AMD EPYC), summing to 61 s.", "r²SCAN+SOC single point with band energies, 2 runs (7 atoms, 4×4×4 k-mesh): 16 s (bands at 8 k-points) and 29 s (bands at 12 k-points) on 4 vCPUs (Intel Xeon).", "Gaussian-process model of a hybrid's correction to the bands, 3 runs: 1 to 2 s each on 4 vCPUs (Intel Xeon), summing to 5 s.", "HSE06+SOC single point with band energies, 2 runs (7 atoms, 32 k-points, light settings): 36 s (bands at 20 k-points) and 63 s (bands at 28 k-points) on 16 vCPUs (AMD EPYC).", "BoltzTraP2, band interpolation and Boltzmann transport (7 atoms, 12 bands, 247 irreducible k-points): 6 s on 4 vCPUs (AMD EPYC).", "BoltzTraP2, band interpolation and search for valleys (7 atoms, 12 bands, 247 irreducible k-points): 3 s on 4 vCPUs (AMD EPYC).", "Together these used 47 vCPU-minutes."]}}